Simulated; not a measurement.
{"formula": "Hf3VRh2", "space_group": "P4/mmm", "property": "magnetic moments under pressure", "method": {"name": "r²SCAN, from cells of slightly less and more volume with the shape and atoms relaxed, at 0 K", "program": "dft", "known_error": "In our tests of r²SCAN on three strongly magnetic metals, the net moment's fall with pressure was within 12% of the measured one in two of them, but three times too small in YFe₂, and in 29 crystals whose d ln m/d ln V was 1 or more, another meta-GGA found no magnetic order in half, and typically differed by a factor of two in the rest."}, "notes": ["The values leave out spin–orbit coupling.", "The remaining notes are on the crystal's structure and ground state.", "A non-collinear magnetic order, of which none was calculated, may be lower.", "r²SCAN can give a metal moments that are too large, or that the real one lacks, and can choose the wrong order."], "caution": "The crystal's structure or ground state is in some doubt; see the notes after the results.", "structure": {"cell": {"a": 3.3, "c": 9.654}, "sites": [["Hf", "1a", 0, 0, 0], ["Hf", "2g", 0, 0, 0.3289], ["V", "1d", 0.5, 0.5, 0.5], ["Rh", "2h", 0.5, 0.5, 0.1606]], "relaxed_in": "r²SCAN", "starting_structure": "a calculated one from the Alexandria database"}, "values": {"log_moment_slope_with_log_volume": 1.8, "hydrostatic_bulk_modulus_GPa": 159}, "ground_state": {"method": "r²SCAN", "program": "dft", "energy_above_hull_meV_per_atom": 14, "magnetic_order": "antiferromagnetic"}, "notes_on_the_results": {"notes": ["With 2% less and more volume (steps of 0.02 in ln V), and the shape and atoms relaxed, in the same magnetic order, the pressure changes by +3.32 and −3.06 GPa, which is a bulk modulus of 159 GPa. Each 1% of volume changes a by 0.34% and c by 0.32%.", "The integral of the spin density's size, which is 0.46 μB per atom, changes by −3.60% when squeezed and by +3.60% when stretched, so d ln m/d ln V is 1.80.", "The remaining notes are on the crystal's structure and ground state.", "In its magnetic order, a distortion strains the crystal by up to 1.1% and shifts atoms by up to 0.02 Å, which is averaged out in the structure that is given."]}, "run_times": {"this_property": ["r²SCAN relaxation in a fixed cell, 8 runs (24 atoms, 240 k-points, spin-polarised): from 2.0 min (3 steps) to 4.8 min (4 steps) on 16 vCPUs (AMD EPYC), summing to 27 min."]}}